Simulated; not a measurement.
{"formula": "Pd2Si", "space_group": "P-62m", "property": "dilute substitutional solute", "of": {"solute": "Zn"}, "method": {"name": "r²SCAN supercell, relaxed in a fixed cell and corrected for its strain", "program": "dft", "known_error": "In pure non-magnetic metals, plain r²SCAN missed 22 measured heats of solution by 0.13 eV on average and up to 0.5, 32 changes of volume by 0.6 Å³ and up to 3.8, with transition metals' the worst, and 18 bindings with a vacancy by 0.07 eV and up to 0.2, and all three heats at saturation were 0.3 to 0.7 eV too high; no compound was checked."}, "notes": ["One atom of Zn took the place of one of Si or Pd in a supercell of 54 atoms that repeats every 9.5 Å, and the atoms were relaxed in the fixed cell. Each of four unlike sites was calculated.", "An element's sites are numbered in the order in which the structure lists them."], "values": {"replaces": "Si", "site": ["Si", "2d", "1/3", "2/3", 0.5], "heat_of_solution_from_its_element_eV": -0.83, "chemical_potential_of_the_replaced_atom_for_that_heat_from_its_element_eV": -1.28, "heat_of_solution_at_saturation_eV": -0.02, "change_of_volume_Å3_per_solute_atom": 2.4}, "structure": {"cell": {"a": 6.463, "c": 3.51}, "sites": [["Pd", "3f", 0.3937, 0, 0], ["Pd", "3g", 0.7355, 0, 0.5], ["Si", "1a", 0, 0, 0], ["Si", "2d", "1/3", "2/3", 0.5]], "relaxed_in": "r²SCAN", "starting_structure": "a measured one from the Crystallography Open Database"}, "ground_state": {"method": "r²SCAN", "program": "dft", "energy_above_hull_meV_per_atom": 0, "magnetic_order": "none"}, "notes_on_the_results": {"notes": ["Its heat of solution on Si2 is −0.83 eV, counted from hcp Zn (space group P6_3/mmc), so dissolving it gives off heat. That is for the growth of the host that favours the solute most, with a chemical potential, counted from the element at 0 K, of −1.28 eV for Si, in equilibrium with solid Pd₃Si from the Materials Project. The heat would be −0.17 eV on Si1, −0.16 eV on Pd1 and 0.16 eV on Pd2, in the growth that favours each. So those differences needn't be site preferences. The Zn prefers the site of Si2 to that of Pd1 by 1.31 eV where the host is grown poorest in Si, and the site of Pd1 to that of Si2 by 0.61 eV where it is poorest in Pd. At saturation the heat on Si2 is −0.02 eV, with chemical potentials, counted from the elements at 0 K, of −0.81 eV for Zn and −1.28 eV for Si, in equilibrium with solid Pd₃Si from the Materials Project and solid Pd₅Zn₂Si from Alexandria. That heat depends on how stable solid Pd₅Zn₂Si really is, for which only a predicted structure was used. With little or no cost even then, it may dissolve far beyond the dilute limit, or form a compound that isn't listed.", "With the Zn on Si2, relaxing moves the nearest atoms: 9 Pd by 0.09 Å outwards on average. The Zn ends 0.03 Å off the site, and as nearest neighbours has 9 Pd at 2.51 to 2.74 Å. By the cell's stress and the host's bulk modulus, each atom of Zn would swell the crystal by 2.4 Å³, or 17% of a mean atom's volume. This state has no moments, and no run started with one on the solute.", "On Si1 the Zn would change the volume by +2.4 Å³, and has 9 Pd at 2.51 to 2.60 Å. On Pd1 it would change the volume by +1.1 Å³, and has 5 Si at 2.65 to 2.80 Å and 6 Pd at 2.68 to 2.77 Å. On Pd2 it would change the volume by +1.2 Å³, and has 4 Si at 2.54 Å and 8 Pd at 2.68 to 2.91 Å.", "No site between the atoms was calculated. Each cell was relaxed again after the Zn had been pushed 0.3 Å off its place, so that no symmetry could hold it. That gained no more than 0.02 eV. A lower form may still have been missed. Zero-point motion and the entropy of vibrations are left out."]}, "run_times": {"this_property": ["Choice of a supercell: 2 s on 16 vCPUs (AMD EPYC).", "r²SCAN single point, 3 runs (9 atoms, 1,458 k-points): 24 to 33 s each on 4 vCPUs, summing to 87 s.", "r²SCAN single point, 8 runs (54 atoms): from 49 s (3×3×3 k-mesh, spin-polarised) to 4.3 min (243 k-points) on 16 vCPUs (AMD EPYC), summing to 17 min.", "r²SCAN relaxation in a fixed cell, 12 runs (54 atoms, 3×3×3 k-mesh): from 32 s (4 steps) to 1.7 min (5 steps) on 16 vCPUs (AMD EPYC), summing to 13 min.", "Together these used 8.2 vCPU-hours.", "Its runs, timed or not, include those on the perfect crystal, but not any shared ones behind its elements' energies and its competing phases."]}}